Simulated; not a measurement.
{"formula": "TaON", "space_group": "C2/m", "property": "point defect", "of": {"defect": "Si on N's site", "site": ["N", "4i", 0.0543, 0, 0.863]}, "method": {"name": "r²SCAN supercell at one k-point, searched from several starting structures in PBEsol, relaxed in VASP, given its energies by single points in our DFT code, corrected for its size, and set against HSE06's band edges", "program": "VASP 6.6.1 for the supercells' structures, with our DFT code for their energies, our DFT code for the band edges and the permittivity, and pydefect 0.10.1 for the correction", "known_error": "Twenty-four acceptors' levels were 0.26 eV from measured ones on average, and mostly too deep; formation energies were 0.5 eV off for Schottky and Frenkel pairs, nearly all in halides, and a like calculation of neutral oxygen vacancies was 0.8 eV off. All those tests but the oxygen vacancies' had VASP's energies for the supercells, and not our DFT code's. The cells weren't relaxed again in our DFT code, which would usually change the energies only slightly. A capture's relaxation and emission peak are more sensitive to that."}, "notes": ["The remaining notes are on the crystal's structure and ground state.", "A real form can lie above another if it is made at high pressure or temperature. DFT can also misrank two forms, as r²SCAN puts rutile above anatase, and hcp Co above bcc.", "The gap in r²SCAN is typically 20 to 30% too narrow, by our tests."], "caution": "Some of these results are doubtful; see the notes after them.", "values": {"host_band_gap_eV": 3.38, "stable_charges": null, "transition_levels": [{"charges": "+3/+1", "above_valence_band_eV": null, "below_conduction_band_eV": null}, {"charges": "+1/-1", "above_valence_band_eV": null, "below_conduction_band_eV": null}], "formation_energy_with_fermi_level_at_valence_band_top_eV": {"+3": null, "+2": null, "+1": 3.71, "0": 6.79, "-1": 9.57}, "formation_energy_with_fermi_level_in_mid_gap_eV": null, "growth_for_these_energies": {"favours_the_defect": "most", "chemical_potentials_from_elements_at_0_K_eV": {"Si": -1.68, "N": -1.11}, "in_equilibrium_with": ["solid Ta₃O₆N from the Materials Project", "solid TaN from the Materials Project", "solid SiO₂ from the Materials Project"]}, "capture_of_a_carrier": {"charge_before": -1, "captures": "hole", "zero_phonon_line_eV": 2.78, "relaxation_energy_eV": 0.46, "mean_phonon_energy_meV": 57, "huang_rhys_factor": null, "classical_barrier_to_nonradiative_capture_eV": null, "emission_peak_if_radiative_eV": 2.32, "emission_width_at_300_K_eV": 0.42}}, "structure": {"cell": {"a": 13.063, "b": 3.857, "c": 6.722, "beta": 107.68}, "sites": [["Ta", "4i", 0.1023, 0, 0.2078], ["Ta", "4i", 0.1885, 0, 0.8049], ["O", "4i", 0.1403, 0, 0.5065], ["O", "4i", 0.3649, 0, 0.7892], ["N", "4i", 0.0543, 0, 0.863], ["N", "4i", 0.2586, 0, 0.1476]], "relaxed_in": "r²SCAN", "starting_structure": "a measured one from the Crystallography Open Database"}, "ground_state": {"method": "r²SCAN", "program": "our DFT code", "energy_above_hull_meV_per_atom": 42, "magnetic_order": "none"}, "notes_on_the_results": {"notes": ["Charges from +3 to −1 were calculated, in a supercell of 72 atoms whose images lie 9.7 Å apart. There, at one mean-value k-point, away from Γ, VASP relaxed 17 defect structures with PBEsol, and then, with r²SCAN, the best at each charge that the defect held. A relaxation stops, often at its first step in the second functional, once it is predicted to gain under 4 meV more in the first or 8 meV in the second, and that gain is counted. One that runs out of steps may have up to 50 meV left. The size correction (after Kumagai and Oba) uses a static permittivity of 31 to 41 by axis. Of two sites it is on the one that is lowest at a charge of −1, by 1.16 eV in PBEsol. Its other charges were started only there, and on another site its levels may differ.", "Aligned by the mean electrostatic potential, HSE06's valence-band top lies 0.51 eV below r²SCAN's, and its conduction-band bottom 0.24 eV above r²SCAN's, whose gap is 2.63 eV with the supercell's settings. These values leave out spin–orbit coupling, which hardly changes the ground state's gap. Unless it is said below, a deep level stays put while those edges move, so its depth changes by that edge's shift.", "The formation energies and levels are from single points in our DFT code with r²SCAN, at the same k-point, on the structures that VASP relaxed: the perfect cell's and the defect's at charges of +3, +2, +1, 0 and −1. The elements' energies are our DFT code's too, as the chemical potentials are. The structures, the spins, the orbitals that decide which states count and the relaxation that follows a capture are VASP's. So are r²SCAN's own gap and band edges above, and the energy by which the perfect crystal traps a carrier, which therefore compares only roughly with the energies here.", "At a charge of −1, it has 1 N at 1.86 Å, where N had 3 Ta at 1.91 to 2.21 Å (of which 3 Ta are now 2.39 to 2.65 Å away), and lies 1.4 Å off the site. At a charge of +1, it has 1 O at 1.78 Å and 1 N at 1.87 Å, where N had 3 Ta at 1.91 to 2.21 Å (of which 3 Ta are now 2.55 to 2.90 Å away), and lies 1.7 Å off the site. At a charge of +3, it has 2 O at 1.78 Å, where N had 3 Ta at 1.91 to 2.21 Å (of which 3 Ta are now 2.84 to 4.38 Å away), and lies 2.2 Å off the site.", "At a charge of −1 the defect can capture a hole from the valence-band top, which frees 2.78 eV. The atoms then move, by 2.3 amu^½ Å in mass-weighted distance, and give 0.46 eV to phonons, so the emission peaks at 2.32 eV. Of that relaxation, 0.20 eV is the correction for the cell's size, mostly for the ions' polarisation beyond it. The motion and its forces are only those within the cell. By the forces that set off that motion, the phonons' mean energy is 57 meV. That makes the band 0.38 eV wide at half its height in the cold, and 0.42 eV at 300 K. The classical barrier to capture and the Huang–Rhys factor are too sensitive to the small forces that were left on the initial structure to be given. Any error in HSE06's gap passes into these energies. This capture is at the level (0/−1), 2.78 eV above the valence-band top and 0.60 eV below the conduction-band bottom. That isn't among the levels above, since the state at a charge of 0 misses being stable by 0.15 eV where it comes nearest. In that state, with one unpaired electron and 40% of the atoms' spin on two Ta, it has 1 N at 1.84 Å, where N had 3 Ta at 1.91 to 2.21 Å (of which 3 Ta are now 2.41 to 2.89 Å away), and lies 1.5 Å off the site. Stiff modes rule the phonons' mean energy, so a Huang–Rhys factor made from it would be a lower bound. The hole is taken from its band's edge, though by this method it first traps itself in this crystal, by perhaps 0.16 eV, which would lower the zero-phonon line by as much. In our tests in GaN, this method's emission peaks were 0.15 to 0.9 eV too low.", "Not every starting structure settled in the search for a distortion that traps an electron at a charge of +1, so a lower state at a charge of 0 may have been missed.", "N₂ and O₂ are taken as no richer than at 1000 K and 1 bar, and all else is at 0 K. With the Fermi level near enough to the valence-band top its energy is below zero, so it would form until it had pushed the Fermi level back.", "No charge more positive than +3 was calculated, though it may reach one, so a level may be missing, and the formation energy too high. At a charge of +3 it has moved so far that it is really an interstitial beside a vacancy. Only the nearest neighbours are listed, so longer bonds may be left out. In such a compound of Ta, HSE06's gap may be too wide as well as too narrow, and the levels' depths err with it. The edges' error also passes into the formation energies of charged states, and of those with a shallow or localised carrier.", "At some charges this defect may be lower with a carrier that traps itself beside it, since such a trap wasn't sought at every charge. So the values that this is likeliest to change aren't given, and the others are for the structures that were found.", "With two or more holes, this defect may have a lower structure than the search found, since the atoms around it can then bond or move in more ways than were tried. So the values that this is likeliest to change aren't given, and the others are for the structures that were found.", "The remaining notes are on the crystal's structure and ground state.", "The crystal lies 42 meV per atom above another structure of this formula, a measured one (COD 1525454) in space group P2_1/c."]}, "run_times": {"this_property": ["Our DFT code, r²SCAN single point, 7 runs: from 8 s (12 atoms, 72 k-points) to 1.7 min (72 atoms, 1 k-point, spin-polarised) on 4 vCPUs, summing to 6.1 min.", "Our DFT code, HSE06 single point with band energies (12 atoms, 72 k-points, bands at 7 k-points): 78 s on 16 vCPUs (AMD EPYC).", "Our DFT code, r²SCAN single point with band energies (12 atoms, 135 k-points, bands at 4 k-points): 10 s on 4 vCPUs (AMD EPYC).", "Our DFT code, r²SCAN DFPT Γ-point phonons, permittivity and Born charges with their ground state (12 atoms, 96 k-points, further k-points of its own for the field's response): 35 s on 16 vCPUs (AMD EPYC).", "pydefect, finite-size charge corrections, 18 runs: 2 to 4 s each on 4 vCPUs, summing to 43 s.", "Its runs, timed or not, include those on the perfect crystal, and any on an element, but not those behind its hull of competing phases."]}}